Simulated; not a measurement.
{"formula": "CsCr3Se3", "space_group": "P6_3/m", "property": "band gap", "method": {"name": "HSE06, without phonons or spin–orbit coupling", "program": "dft", "known_error": "In our tests on 44 magnetic insulators of 3d metals, HSE06 missed the measured gap, mostly an edge of absorption, by 0.7 eV on average, and was usually too wide."}, "notes": ["HSE06 can open a false gap in a magnetic chalcogenide, pnictide or intermetallic compound of V, Cr, Fe, Co or Ni that is really a metal, or make a real gap far too wide: in one of our tests three times the measured one.", "The remaining notes are on the crystal's structure and ground state.", "r²SCAN can choose the wrong magnetic order, or give one to a crystal that really has none."], "structure": {"cell": {"a": 9.642, "c": 4.542}, "sites": [["Cs", "2c", "1/3", "2/3", 0.25], ["Cr", "6h", 0.0294, 0.1935, 0.25], ["Se", "6h", 0.3251, 0.2749, 0.25]], "relaxed_in": "r²SCAN", "starting_structure": "a guess, made by putting other elements into another crystal's structure, and relaxing or resizing it with learned potentials"}, "values": {"band_gap_eV": 1.68, "gap_type": "direct", "valence_top_at": "M", "conduction_bottom_at": "M", "least_direct_gap_eV": 1.68}, "ground_state": {"method": "r²SCAN", "program": "dft", "energy_above_hull_meV_per_atom": 0, "band_gap_eV": 0.9, "magnetic_order": "antiferromagnetic"}, "notes_on_the_results": {"notes": ["The valence bands are as high at K, to within 0.01 eV."]}, "run_times": {"this_property": ["HSE06 single point with band energies (14 atoms, 45 k-points, bands at 1 k-point, spin-polarised): 2.2 min on 16 vCPUs (Intel Xeon)."]}}